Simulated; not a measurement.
{"formula": "Gd(OH)2Cl", "space_group": "P2_1/m", "property": "band gap and magnetic moments under pressure", "method": {"name": "r²SCAN, from cells of slightly less and more volume with the shape and atoms relaxed, at 0 K", "program": "dft", "known_error": "In our tests of r²SCAN on nine mostly stiff crystals without moments, the gap's dE/d ln V was on average 1.0 eV from the measured one and its dE/dP 7 meV per GPa, though a soft crystal's error per GPa can be many times that, and those tests say nothing of a magnet's slopes."}, "notes": ["The remaining notes are on the crystal's structure and ground state.", "The gap in r²SCAN is typically 20 to 30% too narrow, by our tests.", "r²SCAN can choose the wrong magnetic order, or give one to a crystal that really has none."], "caution": "Some of these results are doubtful; see the notes after them.", "values": {"gap_slope_with_pressure_meV_per_GPa": null, "gap_slope_with_log_volume_eV": null, "least_direct_gap_slope_with_log_volume_eV": null, "log_moment_slope_with_log_volume": 0.0, "hydrostatic_bulk_modulus_GPa": 46.9}, "structure": {"cell": {"a": 6.163, "b": 3.747, "c": 6.72, "beta": 110.95}, "sites": [["Gd", "2e", 0.1983, 0.25, 0.3741], ["O", "2e", 0.0652, 0.25, 0.6629], ["O", "2e", 0.6016, 0.25, 0.4158], ["H", "2e", 0.181, 0.25, 0.805], ["H", "2e", 0.6164, 0.25, 0.2775], ["Cl", "2e", 0.7435, 0.25, 0.9369]], "relaxed_in": "r²SCAN", "starting_structure": "a measured one from the Crystallography Open Database"}, "ground_state": {"method": "r²SCAN", "program": "dft", "energy_above_hull_meV_per_atom": 0, "band_gap_eV": 4.65, "magnetic_order": "antiferromagnetic"}, "notes_on_the_results": {"notes": ["With 2% less and more volume (steps of 0.02 in ln V), and the shape and atoms relaxed, in the same magnetic order, the pressure changes by +1.08 and −0.80 GPa, which is a bulk modulus of 46.9 GPa. Each 1% of volume changes a by 0.57%, b by −0.10% and c by 0.17%, and the angles too.", "The r²SCAN gap changes by +61 meV when squeezed and by −83 meV when stretched. Those make no single slope. The squeezed side alone gives a dE/d ln V of −3.04 eV and the stretched side −4.14, and neither counts as a result.", "The least direct gap changes by +61 meV when squeezed and by −86 meV when stretched. Those make no single slope. The squeezed side alone gives a dE/d ln V of −3.05 eV and the stretched side −4.28, and neither counts as a result.", "The integral of the spin density's size, which is 1.18 μB per atom, changes by 0.00% when squeezed and by 0.00% when stretched, so d ln m/d ln V is 0.00."]}, "run_times": {"this_property": ["r²SCAN relaxation in a fixed cell, 11 runs (24 atoms, 135 k-points, spin-polarised): from 29 s (2 steps) to 1.8 min (4 steps) on 16 vCPUs, summing to 10 min.", "r²SCAN single point with band energies, 3 runs (24 atoms, 135 k-points, bands at 37 k-points, spin-polarised): 19 to 35 s each on 16 vCPUs (AMD EPYC), summing to 78 s.", "Together these used 3.0 vCPU-hours."]}}